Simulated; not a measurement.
{"film": "MoSi2", "face": "tetragonal MoSi₂(112)", "precursor": "MoOCl4", "co_reactants": ["Si2Cl6", "H2"], "about": "A calculated cycle of thermal atomic layer deposition (ALD), in growth on one face of the film itself, so it says nothing of nucleation on another material. Its values are calculated, and use a measurement only where they say so. The precursor and the process may never have been tried, and volatility wasn't calculated. * marks an adsorbed species, (g) a gas and (s) a solid. Formulas show which atoms are joined, and no multiple bonds.", "caveat": "In rev-vdW-DF2's tests of this slab with Cl, CO and an adatom, a finer k-mesh than the energies' moved an energy of adsorption by up to 0.02 eV (1.8%), a wider cell (where the site was the same) by 0.03 eV (2.3%), and more held layers by 0.09 eV (7.4%), where the percentages are of those energies' mean size. Its outer atoms shift off their symmetric places, in patterns that lie within 0.02 eV a cell of one another. The film is taken to be this form of the crystal, though it may grow in another, or be amorphous.", "series": ["Thermal ALD on tetragonal MoSi₂(112) with Si2Cl6 and then H2, in which the metal's precursor changes", "Thermal ALD on tetragonal MoSi₂(112) from MoOCl4, in which the co-reactant changes", "Thermal ALD from MoOCl4 and Si2Cl6 and then H2, in which the film or its face changes"], "conditions": "MoOCl4 at 10 Pa for 2 s, then Si2Cl6 at 100 Pa for 10 s, then H2 at 100 Pa for 10 s, each followed by 5 s in vacuum.", "method": {"slab": "The slab was cut from the crystal at rev-vdW-DF2's lattice (a = 3.215, c = 7.867 Å), and is 8.3 Å thick, with its lowest 57% of atoms held and Si outermost. In rev-vdW-DF2 it had the lowest surface energy of 19 endings of 9 low-index faces that aren't polar, each in its smallest cell, at chemical potentials midway between those of the film's equilibria with its two neighbouring solids.", "dft": "Plane-wave PAW DFT in our DFT code. Each adsorbed fragment and each step was calculated alone on a slab about 11 to 14 Å wide. Learned potentials proposed poses and paths, and rev-vdW-DF2 gave the structures and the adsorbates' harmonic vibrations. r²SCAN+rVV10, optB88-vdW and RPBE are single points on those. optB88-vdW is close kin to rev-vdW-DF2, so their agreement shows little. RPBE has no dispersion, and can leave a molecule unbound on those structures, which acts as a false barrier to its landing, so its kinetics means little for bulky precursors.", "network": "The steps were listed by rule: the loss of each ligand, the scissions of small fragments, chosen transfers of H and of ligands, and the ways to volatile products. A step outside that list may be faster. A metal complex or silane that any of our cycles doses is taken only in the pose in which it lands, even where a step makes it on the face. Some have a form that is lower by 0.2 to about 2 eV, so such a step can be far too slow.", "rates": "Harmonic transition-state theory, on the adsorbates' own modes less a saddle's lowest, with those under 50 cm⁻¹ raised to that, and ideal gases with their full entropy. There's no tunnelling, and equivalent paths count once. Diffusion and a molecule's landing in its adsorbed state are assumed to have no barrier. An atom joins or leaves a solid, with no barrier, as a bare adatom. On a flat face a lone one usually lies well above the solid, so the last ligand may leave more easily at a real step or island. A metal atom can also do so with one of the face's O, as at a kink, and in a further run with one halogen. Either can give etching, which may or may not be real. Where DFT's layers of a compound film's own elements, or of Al or Zn, gather into islands, atoms also pass straight between those and the solids, which can speed etching as well as growth, though a step's values are a lone adatom's. Other atoms first have to leave theirs.", "simulation": "Our own mean-field rate equations, with 15 sites a nm² and nothing fitted to measurements, ran from the clean face for up to 100 cycles. Residues can go on building up for thousands, so even a growth that isn't marked as still changing may later fall, or stop. By-products never return, one with a metal, Si or B but no C or H leaves no faster than its vapour pressure in that functional allows (where it isn't also a reactant, and the calculated solids and 100 Pa of O2 can make it up; RPBE's is often many powers of ten above the others', and can give false etching), and the face keeps its structure. In a cycle, residues stay on top and block the face, and a solid that their chemical potentials favour is only noted. The precursor was also run by itself, on the steps that all its cycles on this face share, and once more with its metal's carbides, nitrides, oxides and phosphides free to grow and one atomic layer of the film within reach. Any carbon of its own can also become graphite, with no barrier, in a third such run, and in no other. In those three its own O, and its N except on a nitride, are crowded as its other fragments are. No other solid has a surface of its own, so the model can miss the growth of an oxide that ends a real window. The cycles ended sooner only where they repeated exactly, or were very slow to integrate. Any others are marked as still changing if their deposit varied by over 5% plus 0.005 atoms a nm² in the last 30, unless they swing. A swing's mean can depend on the time steps. The metal and each calculated compound of the film's two elements can grow, with no barrier to nucleation or to mixing, though a bare metal atom reaches a compound only through its pure solid, and one atomic layer of the earlier film can react in each cycle, or in the whole of a reactant's run by itself. Many windows rest on that depth. Si or B that nothing takes up stays adsorbed, so its dose limits itself by assumption. Bare foreign adatoms that are under 1e-20 a site name no solid, unless the face also holds islands of them, or bare carbon chains.", "crowding": "A fragment's binding weakens as in DFT's layers of it, or of one with the same two or more atoms other than H, and steeply beyond the densest, which a small cell can make too sharp for a large ligand. Any other, and NH3, is raised by the layer's spreading pressure times its van der Waals footprint, and if it's volatile by at most its binding. Any attraction in DFT's layers is left out, unless single atoms gather into islands. A gas with a calculated vapour pressure counts as volatile above 1e-4 Pa, a sharp switch that can itself start or stop the growth. Only this cycle's own layers lend their curves, so another cycle on this face may crowd the same fragment differently. A molecule that may lie on top of the layer takes almost no room, so one that evaporates slowly can pile up past a layer. A metal complex's saddle is raised as its reactants are, and any other by the mean of its two sides. There are no hydrogen bonds between unlike species, so NH3 and H2O are hindered too much. In 5678 of our rev-vdW-DF2 calculations of a fragment or a saddle in a layer of another, made after this rule was chosen, the mean rise was 0.52 eV, and 0.80 eV by this rule, whose mean error was 0.50 eV (77% of the rises' mean size). 40% of those layers were of O, CO, Cl or F, and 75% on pure metals. A full layer can jam, since a step's products need their whole size in it, which can give a false lack of growth. Growth can be very sensitive to those sizes: making one residue 7% smaller cut one cycle's a hundredfold, and giving fragments that differ only in H their own sizes, in place of one, moved some onsets by over 200 K, in several functionals alike. The model also assumes that H crowds only H, that bare metal atoms crowd only each other, that a co-reactant's own O, N, halogen, Si, B, Al or Zn species crowd only each other (but for O beside a halide or oxide precursor), and that all the rest crowd each other. In DFT's layers those groups do crowd each other. The assumption stands in for a real layer's defects and for reactions on top of it, so the groups' amounts can add up to more than a real face holds. One further run has a single group."}, "checks_against_measurements": ["This model missed our pass mark against published processes (70% of each outcome right, and temperatures within 50 K, better than guessing their median and 75% in order). So did an earlier version, whose cases guided its changes. It ran at its own doses, on flat faces, and is fitted to no case, but wasn't built blind to any. Growth counted, self-limited or not, at any temperature that the paper tried, unless one foreign solid stayed favoured. The figures are rev-vdW-DF2's. Its new cases are too few for a pass. Of 6 processes that grew the metal, it grew it in 3, but all of those are just old cases with one more dose. In 6 that grew an oxide or a nitride, it grew no metal, but nothing else either. For 7 precursors, its temperatures of decomposition were a mean 219 K from the published ones (42% of the absolute temperature; +162 K with its sign), or 120 K (23%; +40 K) if their carbon can become graphite, against 85 K for guessing their median. Many of the published ones are only upper bounds, and one is disputed. On the old cases, which are no test of the changes, it grew the metal in 19 of the 24 that did (RPBE in 4, and rev-vdW-DF2 in 2 if every adsorbate crowds every other), and wrongly in 3 of the 11 that didn't. It was off by 78 K (16%; +58 K) in 18 lowest reported temperatures of growth, against 47 K for guessing, and by 267 K (50%; +255 K) in 8 of decomposition, or 126 K (24%; +37 K) with graphite, against 86 K. Temperatures outside 50 to 650 °C count as those ends, and without graphite 9 of the 15 precursors didn't decompose below 650 °C. Most of the processes that grew the metal burn the ligands of Ru, Rh or Ir, and none confirms the model's growth from a chloride, or of a silicide or an aluminide.", "Against the tabulated enthalpies of 26 whole reactions of 12 precursors (halides, carbonyls and RuO₄), for each molecule of precursor, the mean absolute error was 1.57 eV (47% of the mean size) in rev-vdW-DF2, 1.59 (47%) in r²SCAN+rVV10, 1.94 (57%) in optB88-vdW and 1.76 (52%) in RPBE. Every one was too far uphill in every method, so the methods' spread doesn't show this error. VASP repeated three of them in all but RPBE, and was a further 0.05 to 0.36 eV uphill (2% to 13% of the error). In rev-vdW-DF2, 93 differences between them of over 0.3 eV (5.1 on average) were 15% off, and 95% had the right sign. So rev-vdW-DF2 missed our pass mark (0.5 eV and 15%). For 3 that burn two precursors' ligands, the mean absolute error was 5.53 eV (8.9% of the mean size) in rev-vdW-DF2, 4.46 (7.1%) in r²SCAN+rVV10, 5.67 (9.1%) in optB88-vdW and 4.88 (7.8%) in RPBE. So rev-vdW-DF2 missed our pass mark (the same).", "Against 15 barriers of small molecules on Ru, Rh, Ir and NiAl, derived from measurements (three are those of functionals that match molecular beams, one of them RPBE), the mean absolute error was 0.41 eV (46% of the mean size) in rev-vdW-DF2, 0.50 (55%) in r²SCAN+rVV10, 0.35 (39%) in optB88-vdW and 0.16 (18%) in RPBE. On average rev-vdW-DF2 put the 7 from the gas 0.56 eV (77%) too low, the 5 splittings on the surface 0.29 eV (31%) too low and the 3 recombinations 0.28 eV (22%) too high. In rev-vdW-DF2, 29 differences between them of over 0.2 eV (0.87 on average) were 58% off, and 86% had the right sign. So rev-vdW-DF2 missed our pass mark (0.2 eV and 25%, with differences under 50% off and 85% right in sign). RPBE met it. Trends between faces are barely tested. No measured case had a halogen, a precursor or a large ligand, or was on Mo or a silicide.", "Against 9 binding energies of H, O and small molecules on Ru, Rh and Ir, derived from measurements, the mean absolute error was 0.33 eV (29% of the mean size) in rev-vdW-DF2, 0.49 (43%) in r²SCAN+rVV10, 0.33 (29%) in optB88-vdW and 0.29 (25%) in RPBE. In rev-vdW-DF2, all of them were too strong. RPBE's error is mostly that of NH₃ and two alkanes, which it binds too weakly or not at all. In rev-vdW-DF2, 7 differences between them of over 0.2 eV (0.61 on average) were 25% off, and 100% had the right sign. So rev-vdW-DF2 missed our pass mark (0.2 eV and 25%, with differences under 50% off and 85% right in sign). Trends between faces are barely tested. No measured case had a halogen, a precursor or a large ligand, or was on Mo or a compound."], "this_network": {"fragments": 49, "steps": {"with a saddle": 69, "with no saddle on their lowest proposed path": 5, "with an estimated top": 3, "dropped, since a fragment of theirs falls apart by itself": 1}, "layers": 9}, "how_steps_are_given": "Each functional's list is the reaction energy and the barrier (electronic, in eV), and log10 of the rate constant per second at 200, 300 and 400 °C. All are for the bare face, and count from reactants that lie apart, so crowding changes them. A rate is the constant times each reactant's coverage, and a landing's is for one site at its dose's pressure. The bonds and the prefactor are rev-vdW-DF2's, and the prefactor goes with the electronic barrier at 300 °C. The lists of fastest steps rank only scissions, chosen transfers and desorption, and not additions or most other reverse steps, which may be faster.", "cycle": {"simulation": "rev-vdW-DF2's at 400 °C", "outcome": "no growth of MoSi2, with solid SiO2 favoured", "route": "A closed route for one unit of film, which doesn't run at any useful rate. It's pieced together from the commonest steps in any of that simulation's cycles, with a preference for taking up a co-reactant and for ordinary by-products.", "net": {"reaction": "MoOCl4(g) + 2 Si2Cl6(g) + 5 H2(g) → MoSi2(s) + SiCl4(g) + SiCl3OH(g) + 9 HCl(g)", "electronic energy, and free energy at 200, 300 and 400 °C with each gas at 1 bar, in eV": {"rev-vdW-DF2": [2.04, -0.04, -0.48, -0.92], "r²SCAN+rVV10": [1.87, -0.21, -0.65, -1.08], "optB88-vdW": [2.95, 0.87, 0.42, -0.01], "RPBE": [1.73, -0.35, -0.79, -1.23]}, "agreement": "The functionals disagree on the sign at 300 °C, where they differ by up to 1.21 eV, or 207% of its mean size.", "by_other_methods": {"about": "Enthalpy at 298 K, partly from measurement. The gases and the solid's free atoms are in each method, in Gaussians, with rev-vdW-DF2's vibrations. The atoms condense by their elements' measured enthalpies of sublimation (CRC Handbook, 2000), and a compound forms from its elements in rev-vdW-DF2. It has no spin–orbit coupling, whose lowering of a heavy atom would put deposition further downhill. No rate or simulation uses it. Against the tabulated enthalpies of 12 reductions of gaseous halides and oxides by H₂, the mean absolute error was 0.46 eV (20% of the mean size) in ωB97M-V, 0.55 (23%) in ωB97M(2) and 0.35 (15%) in CCSD(T). So ωB97M-V missed our pass mark (0.5 eV and 15%). On the 26 reactions by which the slabs' methods were checked, the mean absolute error was 0.72 eV (21% of the mean size) in ωB97M-V, 0.85 (25%) in ωB97M(2) and 0.32 (9.4%) in CCSD(T). On the 3 that burn ligands, the mean absolute error was 1.68 eV (2.7% of the mean size) in ωB97M-V, 1.68 (2.7%) in ωB97M(2) and 0.32 (2.1%) in CCSD(T) (on the 1 that gave a value). No scored case had Rh or Ir.", "enthalpy_at_25_°C_eV": {"CCSD(T)": -0.18, "ωB97M-V": -0.25, "ωB97M(2)": 0.45}}}, "doses": [{"dose": "MoOCl4", "sum": "1/2 MoSi2(s) + MoOCl4(g) → 3/2 Mo(s) + SiCl4(g) + O*", "steps": [{"step": "MoOCl4(g) → MoOCl4*", "rev-vdW-DF2": [-2.91, 0.0, 3.7, 3.7, 3.6], "r²SCAN+rVV10": [-3.27, 0.0, 3.7, 3.7, 3.6], "optB88-vdW": [-2.97, 0.0, 3.7, 3.7, 3.6], "RPBE": [-1.55, 0.0, 3.7, 3.7, 3.6]}, {"step": "MoOCl4* → MoOCl3* + Cl*, with no saddle by assumption", "note": "Many starts of MoOCl4* fell apart as they relaxed on the learned potential PET-MAD, so the simulation lets it split and rejoin with no saddle, beside any path that has one. DFT didn't test that.", "reaction_energy_eV": {"rev-vdW-DF2": -1.36, "r²SCAN+rVV10": -1.49, "optB88-vdW": -1.27, "RPBE": -1.09}}, {"step": "MoOCl3* → MoOCl2* + Cl*", "rev-vdW-DF2": [-0.94, 0.04, 12.1, 12.2, 12.2], "r²SCAN+rVV10": [-1.12, 0.03, 12.3, 12.3, 12.3], "optB88-vdW": [-0.94, 0.01, 12.4, 12.4, 12.4], "RPBE": [-1.19, 0.0, 12.7, 12.7, 12.6], "bonds_at_the_saddle": "Mo–Cl 3.07 Å", "log10_prefactor": 12.5}, {"step": "MoOCl2* → MoCl2* + O*", "rev-vdW-DF2": [-0.62, 0.26, 9.9, 10.4, 10.7], "r²SCAN+rVV10": [-0.61, 0.33, 9.1, 9.7, 10.1], "optB88-vdW": [-0.62, 0.28, 9.7, 10.2, 10.6], "RPBE": [-0.72, 0.26, 9.9, 10.3, 10.7], "bonds_at_the_saddle": "Mo–O 2.26 Å", "log10_prefactor": 12.7}, {"step": "MoCl2* → MoCl* + Cl*", "rev-vdW-DF2": [-0.19, 0.7, 5.4, 6.7, 7.7], "r²SCAN+rVV10": [-0.13, 0.85, 3.9, 5.4, 6.5], "optB88-vdW": [-0.24, 0.68, 5.7, 6.9, 7.8], "RPBE": [-0.37, 0.71, 5.4, 6.7, 7.6], "bonds_at_the_saddle": "Mo–Cl 2.90 Å", "log10_prefactor": 12.9}, {"step": "MoCl* → Mo* + Cl*", "rev-vdW-DF2": [0.62, 1.07, 1.0, 2.9, 4.3], "r²SCAN+rVV10": [0.63, 1.17, -0.2, 2.0, 3.5], "optB88-vdW": [0.62, 1.07, 1.0, 2.9, 4.3], "RPBE": [0.61, 1.15, 0.1, 2.2, 3.7], "bonds_at_the_saddle": "Mo–Cl 2.97 Å", "log10_prefactor": 12.3}, {"step": "Mo* → Mo(s)", "reaction_energy_eV": {"rev-vdW-DF2": -0.7, "r²SCAN+rVV10": -0.64, "optB88-vdW": -0.71, "RPBE": -0.48}}, {"step": "1/2 MoSi2(s) → 1/2 Mo(s) + Si*", "reaction_energy_eV": {"rev-vdW-DF2": 0.72, "r²SCAN+rVV10": 0.85, "optB88-vdW": 0.66, "RPBE": 0.72}}, {"step": "Cl* + Si* → SiCl*", "rev-vdW-DF2": [0.59, 0.89, 3.0, 4.7, 5.8], "r²SCAN+rVV10": [0.56, 1.07, 1.0, 3.0, 4.4], "optB88-vdW": [0.61, 0.84, 3.6, 5.1, 6.2], "RPBE": [0.62, 0.97, 2.2, 4.0, 5.2], "bonds_at_the_saddle": "Si–Cl 2.22 Å", "log10_prefactor": 12.5}, {"step": "SiCl* + Cl* → SiCl2*", "rev-vdW-DF2": [0.26, 0.56, 6.3, 7.3, 8.1], "r²SCAN+rVV10": [0.31, 0.68, 5.0, 6.3, 7.1], "optB88-vdW": [0.18, 0.5, 6.9, 7.8, 8.5], "RPBE": [0.37, 0.69, 4.9, 6.2, 7.1], "bonds_at_the_saddle": "Cl–Si 2.32 Å", "log10_prefactor": 12.2}, {"step": "SiCl2* + Cl* → SiCl3*", "rev-vdW-DF2": [0.32, 0.55, 6.5, 7.5, 8.3], "r²SCAN+rVV10": [0.35, 0.65, 5.4, 6.6, 7.5], "optB88-vdW": [0.26, 0.6, 6.0, 7.1, 7.9], "RPBE": [0.12, 0.74, 4.6, 5.9, 6.9], "bonds_at_the_saddle": "Cl–Si 2.62 Å", "log10_prefactor": 12.4}, {"step": "SiCl3* + Cl* → SiCl4*", "rev-vdW-DF2": [1.45, -11.5, -7.3, -4.4], "r²SCAN+rVV10": [1.54, 2.5, -13.9, -9.3, -6.1], "optB88-vdW": [1.46, 2.33, -12.2, -7.9, -4.8], "RPBE": [1.36, 2.49, -13.9, -9.3, -6.0], "bonds_at_the_saddle": "Si–Cl 2.16 Å", "log10_prefactor": 12.6}, {"step": "SiCl4* → SiCl4(g)", "rev-vdW-DF2": [0.41, 0.41, 12.0, 12.5, 12.9], "r²SCAN+rVV10": [0.42, 0.42, 11.8, 12.4, 12.8], "optB88-vdW": [0.52, 0.52, 10.8, 11.6, 12.1], "RPBE": [-0.23, 0.0, 13.0, 13.1, 13.1], "log10_prefactor": 16.1}]}, {"dose": "Si2Cl6", "sum": "2 Si2Cl6(g) → 4 SiCl3*", "steps": [{"step": "Si2Cl6(g) → Si2Cl6*", "times": "2", "rev-vdW-DF2": [-0.58, 0.0, 4.7, 4.7, 4.6], "r²SCAN+rVV10": [-0.6, 0.0, 4.7, 4.7, 4.6], "optB88-vdW": [-0.73, 0.0, 4.7, 4.7, 4.6], "RPBE": [0.38, 0.38, -3.9, -3.0, -2.3]}, {"step": "Si2Cl6* → 2 SiCl3*", "times": "2", "note": "Its top isn't a converged saddle, but is held where a learned potential's was.", "rev-vdW-DF2": [-1.7, 0.51, 6.9, 7.8, 8.5], "r²SCAN+rVV10": [-1.85, 0.69, 5.0, 6.3, 7.2], "optB88-vdW": [-1.69, 0.52, 6.9, 7.8, 8.5], "RPBE": [-1.63, 0.99, 1.8, 3.6, 4.9], "log10_prefactor": 12.3}]}, {"dose": "H2", "sum": "3/2 Mo(s) + 4 SiCl3* + 5 H2(g) + O* → 3/2 MoSi2(s) + SiCl3OH(g) + 9 HCl(g)", "steps": [{"step": "SiCl3* → SiCl2* + Cl*", "times": "3", "rev-vdW-DF2": [-0.32, 0.23, 10.1, 10.5, 10.8], "r²SCAN+rVV10": [-0.35, 0.3, 9.3, 9.8, 10.2], "optB88-vdW": [-0.26, 0.34, 8.8, 9.5, 9.9], "RPBE": [-0.12, 0.61, 6.0, 7.1, 7.9], "bonds_at_the_saddle": "Cl–Si 2.62 Å", "log10_prefactor": 12.5}, {"step": "SiCl2* → SiCl* + Cl*", "times": "3", "rev-vdW-DF2": [-0.26, 0.29, 9.4, 10.0, 10.4], "r²SCAN+rVV10": [-0.31, 0.37, 8.6, 9.3, 9.8], "optB88-vdW": [-0.18, 0.32, 9.1, 9.7, 10.1], "RPBE": [-0.37, 0.32, 9.2, 9.8, 10.2], "bonds_at_the_saddle": "Cl–Si 2.32 Å", "log10_prefactor": 12.6}, {"step": "H2(g) → H2*", "times": "5", "rev-vdW-DF2": [-0.06, 0.0, 5.8, 5.7, 5.7], "r²SCAN+rVV10": [-0.06, 0.0, 5.8, 5.7, 5.7], "optB88-vdW": [-0.08, 0.0, 5.8, 5.7, 5.7], "RPBE": [0.02, 0.02, 5.8, 5.7, 5.7]}, {"step": "SiCl* → Cl* + Si*", "times": "3", "rev-vdW-DF2": [-0.59, 0.3, 9.5, 10.1, 10.4], "r²SCAN+rVV10": [-0.56, 0.52, 7.2, 8.1, 8.8], "optB88-vdW": [-0.61, 0.23, 10.3, 10.7, 11.0], "RPBE": [-0.62, 0.35, 9.0, 9.6, 10.1], "bonds_at_the_saddle": "Si–Cl 2.22 Å", "log10_prefactor": 12.7}, {"step": "H2* → 2 H*", "times": "5", "rev-vdW-DF2": [-0.98, 0.7, 3.0, 4.2, 4.9], "r²SCAN+rVV10": [-1.19, 0.66, 3.4, 4.5, 5.2], "optB88-vdW": [-1.0, 0.76, 2.4, 3.6, 4.5], "RPBE": [-0.97, 0.78, 2.2, 3.4, 4.3], "bonds_at_the_saddle": "H–H 0.95 Å", "log10_prefactor": 10.3}, {"step": "1/2 Mo(s) + Si* → 1/2 MoSi2(s)", "times": "3", "reaction_energy_eV": {"rev-vdW-DF2": -0.72, "r²SCAN+rVV10": -0.85, "optB88-vdW": -0.66, "RPBE": -0.72}}, {"step": "Cl* + H* → HCl*", "times": "9", "rev-vdW-DF2": [1.75, 1.96, -7.1, -3.6, -1.1], "r²SCAN+rVV10": [1.94, 2.19, -9.5, -5.5, -2.7], "optB88-vdW": [1.8, 2.05, -8.0, -4.3, -1.7], "RPBE": [1.74, 2.02, -7.7, -4.0, -1.5], "bonds_at_the_saddle": "Cl–H 1.47 Å", "log10_prefactor": 13.7}, {"step": "HCl* → HCl(g)", "times": "9", "rev-vdW-DF2": [0.27, 0.27, 11.5, 11.9, 12.1], "r²SCAN+rVV10": [0.29, 0.29, 11.3, 11.7, 12.0], "optB88-vdW": [0.3, 0.3, 11.2, 11.6, 11.9], "RPBE": [-0.01, 0.0, 13.0, 13.1, 13.1], "log10_prefactor": 14.2}, {"step": "H* + O* → OH*", "rev-vdW-DF2": [0.08, 1.56, -2.8, 0.0, 2.0], "r²SCAN+rVV10": [0.05, 1.69, -4.2, -1.1, 1.0], "optB88-vdW": [0.15, 1.65, -3.8, -0.8, 1.3], "RPBE": [-0.15, 1.58, -3.0, -0.2, 1.8], "bonds_at_the_saddle": "O–H 1.29 Å", "log10_prefactor": 13.7}, {"step": "SiCl3* + OH* → SiCl3OH*", "rev-vdW-DF2": [1.02, 1.82, -7.4, -4.1, -1.7], "r²SCAN+rVV10": [1.08, 2.01, -9.5, -5.7, -3.1], "optB88-vdW": [1.03, 1.82, -7.4, -4.1, -1.7], "RPBE": [1.0, 2.07, -10.1, -6.3, -3.6], "bonds_at_the_saddle": "O–Si 1.74 Å", "log10_prefactor": 11.9}, {"step": "SiCl3OH* → SiCl3OH(g)", "rev-vdW-DF2": [0.55, 0.55, 11.6, 12.5, 13.0], "r²SCAN+rVV10": [0.59, 0.59, 11.2, 12.1, 12.7], "optB88-vdW": [0.64, 0.64, 10.7, 11.7, 12.4], "RPBE": [-0.11, 0.0, 13.0, 13.1, 13.1], "log10_prefactor": 17.3}]}]}, "competing_reactions": {"fastest_steps_of_each_reactant_and_ligand": {"MoOCl4*": [{"step": "MoOCl4* → MoOCl3* + Cl*, with no saddle by assumption", "values": "as above"}, {"step": "MoOCl4* → MoOCl3* + Cl*", "rev-vdW-DF2": [-1.36, 0.19, 10.8, 11.2, 11.4], "r²SCAN+rVV10": [-1.49, 0.17, 11.0, 11.3, 11.5], "optB88-vdW": [-1.27, 0.18, 10.9, 11.2, 11.4], "RPBE": [-1.09, 0.07, 12.1, 12.2, 12.3], "bonds_at_the_saddle": "Mo–Cl 3.25 Å", "log10_prefactor": 12.8}, {"step": "MoOCl4* → MoCl4* + O*", "note": "Its top isn't a converged saddle, but is held where a learned potential's was. In DFT further bonds parted beyond its top.", "rev-vdW-DF2": [-0.35, 0.25, 9.7, 10.2, 10.5], "r²SCAN+rVV10": [-0.48, 0.14, 10.9, 11.1, 11.3], "optB88-vdW": [-0.38, 0.18, 10.5, 10.8, 11.0], "RPBE": [-0.08, 0.64, 5.6, 6.7, 7.6], "log10_prefactor": 12.3}, {"step": "MoOCl4* → MoOCl4(g)", "rev-vdW-DF2": [2.91, 2.91, -13.0, -7.8, -4.2], "r²SCAN+rVV10": [3.27, 3.27, -16.9, -11.0, -6.9], "optB88-vdW": [2.97, 2.97, -13.7, -8.3, -4.6], "RPBE": [1.55, 1.55, 1.5, 4.1, 6.0], "log10_prefactor": 17.8}], "Si2Cl6*": [{"step": "Si2Cl6* → Si2Cl6(g)", "rev-vdW-DF2": [0.58, 0.58, 11.4, 12.3, 12.9], "r²SCAN+rVV10": [0.6, 0.6, 11.3, 12.2, 12.8], "optB88-vdW": [0.73, 0.73, 9.8, 11.0, 11.8], "RPBE": [-0.38, 0.0, 13.0, 13.1, 13.1], "log10_prefactor": 17.4}, {"step": "Si2Cl6* → SiCl2SiCl3* + Cl*", "rev-vdW-DF2": [-1.52, 0.31, 8.9, 9.5, 9.9], "r²SCAN+rVV10": [-1.62, 0.45, 7.4, 8.2, 8.8], "optB88-vdW": [-1.53, 0.3, 8.9, 9.5, 9.9], "RPBE": [-1.38, 0.79, 3.8, 5.2, 6.3], "bonds_at_the_saddle": "Cl–Si 2.18 Å", "log10_prefactor": 12.2}, {"step": "Si2Cl6* → 2 SiCl3*", "values": "as above"}], "H2*": [{"step": "H2* → H2(g)", "rev-vdW-DF2": [0.06, 0.06, 11.5, 11.4, 11.4], "r²SCAN+rVV10": [0.06, 0.06, 11.5, 11.5, 11.4], "optB88-vdW": [0.08, 0.08, 11.3, 11.3, 11.2], "RPBE": [-0.02, 0.0, 12.3, 12.1, 12.0], "log10_prefactor": 12.0}, {"step": "H2* → 2 H*", "values": "as above"}, {"step": "H2* + O* → OH* + H*", "rev-vdW-DF2": [-0.91, 0.76, 1.8, 3.2, 4.1], "r²SCAN+rVV10": [-1.14, 0.68, 2.7, 3.9, 4.7], "optB88-vdW": [-0.84, 0.85, 0.9, 2.4, 3.4], "RPBE": [-1.12, 0.84, 1.1, 2.5, 3.5], "bonds_at_the_saddle": "H–H 0.95 Å, H–O 1.34 Å", "log10_prefactor": 9.9}]}, "the_precursor_alone": {"about": "One dose and purge of the precursor on the clean face at 400 °C, in rev-vdW-DF2's simulation.", "gases_given_off_less_taken_up_per_nm2": {"MoOCl4(g)": -190, "MoOCl3(g)": 180, "Cl2(g)": 65, "MoCl4(g)": 13, "SiCl2(g)": 5.6, "SiCl4(g)": 4.4}, "left_on_each_nm2": {"O*": 8.1, "Cl*": 3.4}, "doubt": "For its gases to leave at 400 °C, the model's crowding has to weaken their binding: Cl2's by at least 2.5 eV. On a real face they may stay, or react in another way.", "one_of_its_routes": "MoOCl4(g) → MoOCl3(g) + 1/2 Cl2(g)", "steps": [{"step": "MoOCl4(g) → MoOCl4*", "values": "as above"}, {"step": "MoOCl4* → MoOCl3* + Cl*, with no saddle by assumption", "values": "as above"}, {"step": "MoOCl3* → MoOCl3(g)", "rev-vdW-DF2": [3.14, 3.14, -13.4, -7.7, -3.8], "r²SCAN+rVV10": [3.37, 3.37, -15.8, -9.7, -5.5], "optB88-vdW": [3.08, 3.08, -12.7, -7.2, -3.3], "RPBE": [1.42, 1.42, 4.9, 7.4, 9.1], "log10_prefactor": 19.9}, {"step": "2 Cl* → Cl2(g)", "times": "1/2", "note": "No minimum was found for Cl2*, whose pieces stand for it.", "rev-vdW-DF2": [4.72, 4.72, -34.5, -25.9, -19.8], "r²SCAN+rVV10": [5.14, 5.14, -38.9, -29.5, -22.9], "optB88-vdW": [4.8, 4.8, -35.3, -26.5, -20.4], "RPBE": [4.32, 4.32, -30.2, -22.3, -16.8], "log10_prefactor": 15.7}]}, "by_thermodynamics": {"about": "Each reactant's most favourable overall reaction by itself or with the film, whatever its rate, among the calculated solids and this network's gases, by rev-vdW-DF2's free energy at 300 °C.", "MoOCl4": {"reaction": "3/2 MoSi2(s) + MoOCl4(g) → 1/2 Mo5Si3(s) + 1/2 SiO2(s) + SiCl4(g)", "electronic energy, and free energy at 200, 300 and 400 °C with each gas at 1 bar, in eV": {"rev-vdW-DF2": [-3.5, -3.35, -3.32, -3.3], "r²SCAN+rVV10": [-3.98, -3.83, -3.8, -3.78], "optB88-vdW": [-3.7, -3.55, -3.52, -3.5], "RPBE": [-3.07, -2.92, -2.89, -2.87]}, "agreement": "The functionals agree on the sign at 300 °C, where they differ by up to 0.91 eV, or 27% of its mean size."}, "Si2Cl6": {"reaction": "Si2Cl6(g) → 1/2 Si(s) + 3/2 SiCl4(g)", "electronic energy, and free energy at 200, 300 and 400 °C with each gas at 1 bar, in eV": {"rev-vdW-DF2": [-0.11, -0.37, -0.41, -0.46], "r²SCAN+rVV10": [-0.16, -0.42, -0.46, -0.51], "optB88-vdW": [-0.07, -0.33, -0.38, -0.42], "RPBE": [-0.11, -0.38, -0.42, -0.47]}, "agreement": "The functionals agree on the sign at 300 °C, where they differ by up to 0.08 eV, or 19% of its mean size."}, "H2": "none"}, "decomposition_in_the_gas": {"method": "Single points in Gaussian bases in our DFT code, on PBE0-D3(BJ) structures, for the single steps that a search with the learned potential OrbMol-v2 found likeliest. Saddles have transition-state theory's rates, and bonds that break without one a ceiling, from rejoining at every collision. The rates are for 10 Pa of the vapour in 100 Pa of N2, and are forward ones alone, so less is lost where the products rejoin. Surfaces, chains and routes of several steps aren't counted, and can be far faster. Against 5 measured rates of silanes' and aluminium alkyls' eliminations at high pressure, the rates were off by a mean factor of 18.1 in ωB97M-V, 19.8 in PBE0-D3(BJ) and 86.0 in r²SCAN-D4. As free-energy barriers, in ωB97M-V, 8 differences between them of over 0.2 eV (0.68 on average) were 29% off, and 100% had the right sign. So ωB97M-V missed our pass mark (tenfold, with differences under 50% off and 85% right in sign). No transition metal's rate was checked, nor the slowing at low pressure. These rates aren't in the simulation.", "MoOCl4": {"fastest_at_400_°C": "MoOCl4 → MoOCl3 + Cl", "log10 of a ceiling on the calculated channels' forward rate per second at 200, 300 and 400 °C": {"ωB97M-V": [-3.8, -0.9, 1.0], "PBE0-D3(BJ)": [-5.6, -2.3, -0.1], "r²SCAN-D4": [-8.2, -4.3, -1.8], "ωB97M(2)": [-5.7, -2.4, -0.2], "CCSD(T)": [-4.7, -1.6, 0.4]}}, "Si2Cl6": {"fastest_at_400_°C": "Si2Cl6 → SiCl4 + SiCl2", "log10 of the calculated channels' forward rate per second at 200, 300 and 400 °C": {"ωB97M-V": [-7.2, -3.5, -1.0], "PBE0-D3(BJ)": [-7.7, -3.9, -1.3], "r²SCAN-D4": [-7.7, -4.0, -1.3], "ωB97M(2)": [-8.3, -4.4, -1.7], "CCSD(T)": [-8.8, -4.8, -2.1]}}, "H2": {"fastest_at_400_°C": "H2 → 2 H", "log10 of a ceiling on the calculated channels' forward rate per second at 200, 300 and 400 °C": {"ωB97M-V": [-39.8, -31.6, -25.8], "PBE0-D3(BJ)": [-38.0, -30.1, -24.5], "r²SCAN-D4": [-39.4, -31.3, -25.6], "ωB97M(2)": [-39.8, -31.6, -25.8], "CCSD(T)": [-40.2, -31.9, -26.1]}}}}, "simulated_growth": {"about": "Simulated every 25 °C. Growth is the metal's atoms a nm² in the last cycle, and counts from 0.15. It's unlimited, as in chemical vapour deposition, if it's over 30 or if a dose of the precursor by itself still deposits over a quarter as much after 200 to 1,900 s of it, on the shared steps, which lack any traps or routes that this cycle's add. That deposit may then still be changing, by tenfold or more. What one reactant deposits otherwise is named at about that share, and etching is a net loss of the metal. Such rates assume an endless supply of gas. Self-limited growth needn't be saturated, since the cycle may clear the residues that stop a reactant by itself. A window is where growth is self-limited, the metal's share of the deposit is within 9 at.% of the film's, the precursor doesn't go on depositing with its residues, and no foreign solid is named. One is named only if it's favoured at the end of every dose (in unlimited growth, of the precursor's), among the elements and the incomplete set of compounds, nearly all binary, that were calculated. The face also has to hold over one atom a nm² of each of its foreign elements, even if only in whole ligands, so a solid may be favoured within a window too. Of several, the one that gains most for each of its atoms is named, though another may be more stable. Where the cycles swing, and no solid passes that test in all of them, one that passes it in over half of them is named. All four functionals put every checked deposition from a halide, a carbonyl or RuO4 too far uphill, by about half of its enthalpy's mean size, so a lack of growth, or etching, may be false even where they agree.", "doubt": "SiO leaves as fast as its vapour pressure in the model allows at 575 to 650 °C in rev-vdW-DF2; 575 to 650 °C in optB88-vdW. That rate is an upper bound, and the pressure can be several powers of ten off, so any etching, onset or end of growth there is unsure. Up to 400 °C the film is etched as MoOCl3 in only some functionals (175 to 400 °C in RPBE), so that may be their error. Near or below the simulated amounts of Cl* and O*, DFT's layers rebuild the face or react, so their saturation is unsure, and a real face may go on reacting.", "rev-vdW-DF2": {"outcomes": {"50 to 425 °C": "no growth of MoSi2, with solid SiO2 favoured", "450 to 650 °C": "etching; a dose converts or removes nearly all of the main solid within reach, so the amounts may depend on that assumed depth"}, "°C": [100, 150, 200, 250, 300, 350, 400], "Mo in a cycle": [0, 0, 0, 0, 0, 0, 0], "Si in a cycle": [-0.014, -0.0086, 0, 0, 0, -0.022, 0], "Mo from the precursor alone": [0, 0, -0.024, "etches all within reach", "etches all within reach", "etches all within reach", "etches all within reach"], "still_changing_in_the_last_cycle": "100 to 150, 300 and 375 °C", "where_the_film_loses_almost_only_Si,_which_can't_last": "50 to 75 and 350 °C", "where_the_layer_swings_from_cycle_to_cycle_so_that_the_last_ones'_mean_is_given": "450 and 525 to 625 °C", "at_400_°C_where_the_cycles_give_no_growth": {"left_on_each_nm2": {"O*": 15, "SiCl3*": 0.99, "H*": 0.076}}}, "r²SCAN+rVV10": {"outcomes": {"50 to 625 °C": "no growth of MoSi2, with solid SiO2 favoured", "650 °C": "etching, with solid SiO2 favoured; a dose converts or removes nearly all of the main solid within reach, so the amounts may depend on that assumed depth"}, "°C": [100, 150, 200, 250, 300, 350, 400], "Mo in a cycle": [0, 0, 0, 0, 0, 0, 0], "Si in a cycle": [0, 0, 0, -0.0082, -0.011, -0.012, 0], "Mo from the precursor alone": [0, 0, 0, 0, 0, 0, "etches all within reach"], "still_changing_in_the_last_cycle": "300 and 375 °C", "where_the_film_loses_almost_only_Si,_which_can't_last": "250 to 275 and 325 to 350 °C", "where_the_layer_swings_from_cycle_to_cycle_so_that_the_last_ones'_mean_is_given": "650 °C", "at_400_°C_where_the_cycles_give_no_growth": {"left_on_each_nm2": {"O*": 15, "SiO*": 5.7, "H*": 0.65}}}, "optB88-vdW": {"outcomes": {"50 °C": "no growth of MoSi2, with solid MoCl2 favoured", "75 to 475 °C": "no growth of MoSi2, with solid SiO2 favoured", "500 to 525 °C": "no growth of MoSi2, with solid MoO2 favoured", "550 to 575 °C": "etching, with solid MoO2 favoured; a dose converts or removes nearly all of the main solid within reach, so the amounts may depend on that assumed depth", "600 to 650 °C": "etching; a dose converts or removes nearly all of the main solid within reach, so the amounts may depend on that assumed depth"}, "°C": [100, 150, 200, 250, 300, 350, 400], "Mo in a cycle": [0, 0, 0, 0, 0, 0, 0], "Si in a cycle": [0, 0, 0, 0, -0.014, 0, 0], "Mo from the precursor alone": [0, 0, 0, 0, "etches all within reach", "etches all within reach", "etches all within reach"], "still_changing_in_the_last_cycle": "325 °C", "where_the_film_loses_almost_only_Si,_which_can't_last": "50 and 275 to 300 °C", "where_the_layer_swings_from_cycle_to_cycle_so_that_the_last_ones'_mean_is_given": "550 to 650 °C", "at_400_°C_where_the_cycles_give_no_growth": {"left_on_each_nm2": {"O*": 15, "SiCl3*": 1.7, "H*": 0.22}}}, "RPBE": {"outcomes": {"50 to 100 °C": "no growth of MoSi2, with solid SiO2 favoured", "125 °C": "etching, with solid SiO2 favoured", "150 °C": "no growth of MoSi2, with solid SiO2 favoured", "175 to 250 °C": "etching, with solid SiO2 favoured", "275 °C": "etching, with solid SiO2 favoured; a dose converts or removes nearly all of the main solid within reach, so the amounts may depend on that assumed depth", "300 to 650 °C": "etching; a dose converts or removes nearly all of the main solid within reach, so the amounts may depend on that assumed depth"}, "°C": [100, 150, 200, 250, 300, 350, 400], "Mo in a cycle": [-0.016, -0.072, -0.73, -1.4, -5.0, -5.0, -5.0], "Si in a cycle": [-0.031, -0.14, -1.5, -2.9, -10, -10, -10], "Mo from the precursor alone": [0, "etches all within reach", "etches all within reach", "etches all within reach", "etches all within reach", "etches all within reach", "etches all within reach"], "still_changing_in_the_last_cycle": "150 °C", "at_150_°C_where_the_cycles_give_no_growth": {"left_on_each_nm2": {"O*": 13, "SiCl3*": 3.2, "H*": 0.13}}}, "rev-vdW-DF2, if every adsorbate crowds every other": {"50 to 525 °C": "no growth of MoSi2, with solid SiO2 favoured", "550 °C": "etching, with solid SiO2 favoured; a dose converts or removes nearly all of the main solid within reach, so the amounts may depend on that assumed depth", "575 to 650 °C": "etching; a dose converts or removes nearly all of the main solid within reach, so the amounts may depend on that assumed depth"}, "rev-vdW-DF2, if a metal atom can join or leave the film with one halogen, as at a kink": {"50 to 350 °C": "no growth of MoSi2, with solid SiO2 favoured", "375 to 650 °C": "etching; a dose converts or removes nearly all of the main solid within reach, so the amounts may depend on that assumed depth"}}, "one_simulated_cycle": {"about": "Cycle 100 of rev-vdW-DF2's simulation at 400 °C, on each nm². Only the largest amounts are given.", "doses": [{"dose": "MoOCl4", "gases_given_off_less_taken_up": {"SiHCl3(g)": 0.019, "SiCl2(g)": 0.014, "MoOCl4(g)": -0.013, "H2(g)": 0.013, "MoCl4(g)": 0.013, "HCl(g)": 0.0079}, "left_after_its_purge": {"O*": 15, "SiCl3*": 0.96}, "change_in_solids": {}}, {"dose": "Si2Cl6", "gases_given_off_less_taken_up": {"Si2Cl6(g)": -0.99, "SiCl2(g)": 0.17, "Cl2(g)": 0.066, "SiCl4(g)": 0.028, "SiHCl3(g)": 0.012, "HCl(g)": 0.0081}, "left_after_its_purge": {"O*": 15, "SiCl3*": 2.7}, "change_in_solids": {}}, {"dose": "H2", "gases_given_off_less_taken_up": {"SiHCl3(g)": 1.5, "H2(g)": -0.91, "SiCl2(g)": 0.23, "HCl(g)": 0.22, "SiCl3OH(g)": 0.0068, "H2O(g)": 0.0057}, "left_after_its_purge": {"O*": 15, "SiCl3*": 0.99, "H*": 0.076}, "change_in_solids": {}}]}, "simulated_window_up_to_400_°C": {"rev-vdW-DF2": "none", "r²SCAN+rVV10": "none", "optB88-vdW": "none", "RPBE": "none", "agreement": "No functional has one.", "rev-vdW-DF2, if every adsorbate crowds every other": "none", "rev-vdW-DF2, if a metal atom can join or leave the film with one halogen, as at a kink": "none"}}